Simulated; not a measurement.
{"formula": "Sn2S3", "space_group": "Pnma", "property": "point defect", "of": {"defect": "interstitial H"}, "method": {"name": "HSE06 supercell at one k-point, with the atoms relaxed from where r²SCAN+rVV10 left them after a search in PBEsol, and corrected for its size, with r²SCAN+rVV10's changes of energy in a larger supercell of 120 atoms", "program": "VASP 6.6.1, with our DFT code for the band gap and the permittivities, and pydefect 0.10.1 for the correction", "known_error": "This sort of defect wasn't checked systematically, but donors' levels deeper than 0.1 eV were 0.3 eV from measured ones on average, and anion vacancies' 0.5 eV; those tests had no larger supercell and no relaxation in the hybrid."}, "notes": ["Charges from +1 to −1 were calculated, in a supercell of 60 atoms whose images lie 9.7 Å apart. There, at one mean-value k-point, away from Γ, VASP relaxed 26 defect structures with PBEsol, and then, with r²SCAN+rVV10, the best at each charge that the defect held. A relaxation stops, often at its first step in the second functional, once it is predicted to gain under 4 meV more in the first or 8 meV in the second, and that gain is counted. One that runs out of steps may have up to 50 meV left. The size correction (after Kumagai and Oba) uses a static permittivity of 16 to 21 by axis.", "Only its likeliest places were calculated, so a lower one may have been missed. Only the nearest neighbours are listed, so longer bonds may be left out."], "caution": "The crystal's structure or ground state is in some doubt; see the notes after the results.", "structure": {"cell": {"a": 8.974, "b": 3.758, "c": 14.084}, "sites": [["Sn", "4c", 0.0213, 0.25, 0.1682], ["Sn", "4c", 0.163, 0.25, 0.5517], ["S", "4c", 0.0199, 0.25, 0.3935], ["S", "4c", 0.1633, 0.25, 0.996], ["S", "4c", 0.2844, 0.25, 0.7122]], "relaxed_in": "r²SCAN+rVV10", "starting_structure": "a measured one from the Crystallography Open Database"}, "values": {"host_band_gap_eV": 1.33, "stable_charges": [1, -1], "transition_levels": [{"charges": "+1/-1", "above_valence_band_eV": 1.03, "below_conduction_band_eV": 0.31}]}, "ground_state": {"method": "r²SCAN+rVV10", "program": "our DFT code", "energy_above_hull_meV_per_atom": 0, "magnetic_order": "none"}, "notes_on_the_results": {"notes": ["VASP then relaxed the perfect cell and four of the defect's structures in HSE06, on the same lattice but without dispersion forces. The perfect cell's atoms moved by up to 0.04 Å, which gained 0.09 eV, and the defect's structures were given the same moves beforehand. The valence-band top is the perfect cell's highest level, moved by r²SCAN's step from its k-point to the true top. The gap of 1.33 eV is HSE06's by our DFT code on r²SCAN's structure, plus the 0.09 eV by which relaxing widened it at the cell's k-point. These values leave out spin–orbit coupling, which hardly changes the ground state's gap.", "With r²SCAN+rVV10, VASP also relaxed the states that are stable or nearly so in a larger supercell, of 120 atoms whose images lie 14.4 Å apart, and corrected them likewise. That changed their energies by −0.01 eV at +1, 0.00 eV at 0 and 0.00 eV at −1. HSE06 wasn't run in that cell, and its energies at those charges are given the same changes.", "As the Fermi level rises through the gap, the defect's charge goes from +1 to −1. (+1/−1) lies 1.03 eV above the valence-band top and 0.31 eV below the conduction-band bottom. It takes more than one electron at once (negative U), and there the charge 0 lies 0.19 eV higher.", "Counting from the valence-band top, the study from r²SCAN+rVV10's energies, in HSE06's gap of 1.24 eV on r²SCAN's structure, has (+1/−1) at 0.99 eV.", "At a charge of +1, it has 1 S at 1.36 Å. At a charge of −1, it has 1 S at 1.34 Å.", "The defect's own relaxation in HSE06 gained 0.02 eV at +1, 0.01 eV at 0 and 0.05 eV at −1.", "From H₂ gas at 1000 K and 1 bar, whatever else that would form, H⁺ costs 0.45 eV with the Fermi level at the valence-band top.", "The following capture's numbers are only for information, and aren't settled, since one of its two states isn't counted as stable. At a charge of −1 the defect can capture a hole from the valence-band top, which frees 0.84 eV. The atoms then rearrange, by 10.3 amu^½ Å in mass-weighted distance, and give 0.43 eV to phonons, so the emission peaks at 0.41 eV. Of that relaxation, 0.07 eV is the correction for the cell's size, mostly for the ions' polarisation beyond it. The motion and its forces are only those within the cell. An atom moves by 1.5 Å or more, so that distance is too long if a like site lies nearer. By the forces that set off that motion, the phonons' mean energy is 41 meV, and so the Huang–Rhys factor is 10. That makes the band 0.31 eV wide at half its height in the cold, and 0.39 eV at 300 K. The two states' parabolas cross 0.10 eV up, which is the classical barrier to capture without light. Any error in HSE06's gap passes into these energies. This capture is at the level (0/−1), 0.84 eV above the valence-band top and 0.49 eV below the conduction-band bottom. That isn't among the levels above, since the state at a charge of 0 misses being stable by 0.19 eV where it comes nearest. In that state, with one unpaired electron and 36% of the atoms' spin on one Sn, it has 1 S at 1.35 Å.", "The remaining notes are on the crystal's structure and ground state.", "At its size, the gap in r²SCAN+rVV10 is typically 20 to 40% too narrow, by our tests, and can be under half the real one."]}, "run_times": {"this_property": ["Our DFT code, r²SCAN single point, 2 runs (20 atoms): 13 s (20 k-points) and 23 s (84 k-points) on 4 vCPUs (AMD EPYC).", "Our DFT code, r²SCAN single point with band energies, 3 runs (20 atoms, 48 k-points): from 8 s (bands at 18 k-points) to 13 s (bands at 75 k-points) on 16 vCPUs (AMD EPYC), summing to 31 s.", "Our DFT code, r²SCAN single point with band energies, 2 runs (20 atoms): 23 s (48 k-points, bands at 5 k-points) and 55 s (42 k-points, bands at 4 k-points) on 4 vCPUs (AMD EPYC).", "Our DFT code, HSE06 single point with band energies (20 atoms, 32 k-points, bands at 6 k-points): 1.7 min on 32 vCPUs (AMD EPYC).", "Our DFT code, r²SCAN DFPT Γ-point phonons, permittivity and Born charges with their ground state (20 atoms, 48 k-points, further k-points of its own for the field's response): 94 s on 16 vCPUs (AMD EPYC).", "pydefect, finite-size charge corrections, 37 runs: 2 to 3 s each on 4 vCPUs (AMD EPYC), summing to 1.8 min.", "Its runs, timed or not, include those on the perfect crystal, and the semilocal search for the defect's structures."]}}